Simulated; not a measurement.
{"stack_from_the_bottom_up": "Re(0001) | Ir(111)", "subject": "The electrical resistance and the adhesion of a clean, sharp join of two conductors, as at the floor of a via in a chip's wiring.", "series": ["Sharp joins with Re(0001) (what changes is the other conductor, and with it the match of the lattices)", "Sharp joins with Ir(111) (what changes is the other conductor, and with it the match of the lattices)"], "method": {"structure": "Plane-wave PAW r²SCAN in our DFT code, at 0 K, with a smooth cutoff centred on 570 eV and no spin–orbit coupling. The slab has 40 atoms and 26 Å², with vacuum beyond it and a dipole correction. Its crystals share one plane lattice, at which each bulk was relaxed along the normal. Each lead's outer planes keep that bulk's spacing, and the upper ones move as one block. The rest was relaxed with 28 k-points in the plane and 0.2 eV of Gaussian smearing, without spin.", "search": "The learned potentials PET-MAD-XS and PET-MAD proposed forms, in 360 relaxations and short anneals. Those varied each crystal's translation and twin, and the number of each lead's atoms at its face (by whole formula units), which come from or go to its bulk. 2 of 2 independent searches ended within 0.01 J/m² of PET-MAD's lowest. r²SCAN relaxed 4 forms, and the lowest that kept both leads' crystals whole is given. The faces, their terminations and orientation, and the repeat were chosen, and not searched. The interfaces were kept sharp, so mixing and reaction weren't tried.", "resistance": "Landauer transmission at zero bias between two semi-infinite perfect crystals, from plane-wave PAW DFT in our DFT code, in r²SCAN, PBEsol, LAK (the meta-GGA of Lebeda, Aschebrock and Kümmel) and PBEsol+SOC (with spin–orbit coupling), all on one structure. The junction's potential comes from a slab of 80 atoms, with about 15 Å or more of each crystal, k-points that span 38 Å or more, a Gaussian smearing of 0.1 eV and no search for lower electronic states. Each crystal's potential comes from a bulk run of its own. The plane waves fade out smoothly around 570 eV in r²SCAN, 330 eV in PBEsol, 570 eV in LAK and 330 eV in PBEsol+SOC. The conductance per area, G, is averaged over the electrons' energies at 300 K, with the atoms at rest, and is summed over 202 inequivalent k-points in r²SCAN, on a fixed mesh of 20×20. With G₁ and G₂ the perfect crystals' ballistic conductances, the specific resistance is 1/G − (1/G₁ + 1/G₂)/2, a formula that takes the arriving electrons' directions to be randomised. 1 fΩ m² is 10⁻¹⁵ Ω m².", "adhesion": "The work of adhesion parts two materials. A bare lead is left with a perfect, pure face, for which any atoms come from or go to its bulk. Each half keeps the stack's plane lattice, and was shaken and relaxed by r²SCAN, with no search for reconstructions. The energies are single points with 66 k-points and 0.15 eV of smearing, extrapolated to none, each with a search for lower electronic states, which tries other magnetic orders in r²SCAN only. PBEsol and RPBE use r²SCAN's structures, scaled evenly to their own mean volume of the two leads."}, "checks_and_errors": {"resistance": "This method missed its lab check. On sharp joins of 27 pairs of elemental metals, the main method differed from the resistances measured in cold, mostly sputtered multilayers by a factor of 1.8 on average, with 16 too high, and several off by over threefold. A magnet counted by a quarter of the sum of its two spins' resistances. Without the 4 pairs that mix most in those samples the mean factor was 1.6. Where two pairs' measurements differ by over 75%, it ordered them rightly 83% of the time. Through a layer of h-BN it was many orders of magnitude under the one measurement, whose transferred sheet may not have been in clean contact. We found no usable measurement for a conducting liner, a residue or a compound's join. As a second code, SIESTA with TBtrans repeated 88 of our smaller junctions in PBEsol, on the same structures and by the same formula. Of those, 53 had a liner or residue, and 81 were drawn at random. It gave no result on 2 more. It hadn't finished 2 more. Our DFT code's whole resistance differed from SIESTA's by a median 1.9%, and by at most 17%.", "adhesion": "Works of adhesion missed our lab check, on 12 similar pairs, nearly all with Cu. Clean cells at 0 K differed from the measurements, most of which were made hot, by 99% of their size on average (10 too high).", "our_tests_of_these_stacks": "In 12 stacks, longer leads with refined k-points moved the resistance by under 4%, but by 9% through graphene. In eight, denser k-points moved the work by under 1%. Relaxing 4 Å more of each lead moved the work by up to 3%, and the resistance by up to 4% in six joins and by 5, 9 and 21% through three crystalline films. In 12 joins drawn at random, a search of twice the effort from another seed found a form over 0.01 J/m² lower once, by 0.02 J/m². Another orientation can change both values far more.", "limits": "A real join is often rough, mixed or contaminated. A small repeat has no widely spaced misfit dislocations, and fixes the crystals' orientation and strain."}, "layers_in_r²SCAN": {"lower Re": {"crystal": "hcp", "surface_cells": 4, "principal_strains_in_the_plane_percent": [-0.7, -0.7], "strain_along_the_normal_percent": 0.5}, "upper Ir": {"crystal": "fcc", "surface_cells": 4, "principal_strains_in_the_plane_percent": [0.7, 0.7], "strain_along_the_normal_percent": -0.4, "least_angle_between_its_closest_rows_and_those_of_the_crystal_below_deg": 0}, "atoms_added_to_the_lower_and_the_upper_lead's_perfect_face": [0, 0]}, "resistance": {"by_method": {"r²SCAN": {"specific_resistance_fOhm_m2": 0.844, "conductance_per_fOhm_m2": 0.6944, "perfect_crystal's_ballistic_conductance_per_fOhm_m2": {"lower Re": 1.54, "upper Ir": 1.84}, "percent_of_channels_reflected": {"lower Re": 55.0, "upper Ir": 62.3}, "percent_that_must_reflect_for_want_of_a_channel_at_the_same_wavevector_of_this_cell": {"lower Re": 9.0, "upper Ir": 24.0}, "change_in_the_resistance_on_every_other_k_point_percent": 3.2}, "PBEsol": {"specific_resistance_fOhm_m2": 0.786, "conductance_per_fOhm_m2": 0.7285, "perfect_crystal's_ballistic_conductance_per_fOhm_m2": {"lower Re": 1.57, "upper Ir": 1.87}, "percent_of_channels_reflected": {"lower Re": 53.6, "upper Ir": 60.9}, "percent_that_must_reflect_for_want_of_a_channel_at_the_same_wavevector_of_this_cell": {"lower Re": 10.0, "upper Ir": 24.0}, "change_in_the_resistance_on_every_other_k_point_percent": 1.0}, "LAK": {"specific_resistance_fOhm_m2": 0.926, "conductance_per_fOhm_m2": 0.6512, "perfect_crystal's_ballistic_conductance_per_fOhm_m2": {"lower Re": 1.5, "upper Ir": 1.81}, "percent_of_channels_reflected": {"lower Re": 56.5, "upper Ir": 64.1}, "percent_that_must_reflect_for_want_of_a_channel_at_the_same_wavevector_of_this_cell": {"lower Re": 7.0, "upper Ir": 23.0}, "change_in_the_resistance_on_every_other_k_point_percent": 4.4}, "PBEsol+SOC": {"specific_resistance_fOhm_m2": 1.44, "conductance_per_fOhm_m2": 0.4613, "perfect_crystal's_ballistic_conductance_per_fOhm_m2": {"lower Re": 1.11, "upper Ir": 1.78}, "percent_of_channels_reflected": {"lower Re": 58.5, "upper Ir": 74.1}, "percent_that_must_reflect_for_want_of_a_channel_at_the_same_wavevector_of_this_cell": {"lower Re": 10.0, "upper Ir": 44.0}, "change_in_the_resistance_on_every_other_k_point_percent": 0.9}}, "range_across_methods_as_percent_of_their_mean": 65.2, "what_it_adds_to_a_via_of_10_by_10_nm_in_r²SCAN_ohm": 8.44, "specific_resistance_if_the_join_scattered_every_electron_at_random_from_r²SCAN's_leads_fOhm_m2": 0.596}, "adhesion": {"lower Re | upper Ir": {"work_of_adhesion_J_m2": {"r²SCAN": 6.11, "PBEsol": 6.46, "RPBE": 5.27}, "work_functions_of_the_parted_faces_in_r²SCAN_eV": {"lower half": 5.05, "upper half": 5.55}}}, "with_copper_for_comparison": {"Re(0001) | Cu(111)": {"specific_resistance_fOhm_m2": {"r²SCAN": 1.43, "PBEsol": 1.38, "LAK": 1.62, "PBEsol+SOC": 1.69}, "work_of_adhesion_J_m2": {"r²SCAN": 3.27, "PBEsol": 3.54, "RPBE": 2.57}}, "Cu(111) | Ir(111)": {"specific_resistance_fOhm_m2": {"r²SCAN": 0.486, "PBEsol": 0.488, "LAK": 0.503, "PBEsol+SOC": 0.496}, "work_of_adhesion_J_m2": {"r²SCAN": 3.39, "PBEsol": 3.57, "RPBE": 2.62}}}, "bonds_and_charges_in_r²SCAN": {"lower Re | upper Ir": {"spacing_of_the_two_first_layers_A": 2.15, "their_ranges_of_heights_A": [0.0, 0.0], "pairs_of_the_two_materials": {"Re-Ir": {"shortest_A": 2.67, "within_3.43_A": {"per_nm2": 46.2, "mean_A": 2.67}}}, "atoms_at_the_interface": {"lower Re": {"Re": {"atoms": 4, "mean_bader_charge_e": 0.25}}, "upper Ir": {"Ir": {"atoms": 4, "mean_bader_charge_e": -0.24}}}}, "the leads' deeper relaxed planes": {"lower Re": {"Re": {"atoms": 8, "mean_bader_charge_e": 0.02}}, "upper Ir": {"Ir": {"atoms": 8, "mean_bader_charge_e": -0.01}}}, "net_bader_charge_e_per_nm2": {"lower Re": 4.0, "upper Ir": -4.0}}, "structure": {"about": "The relaxed slab. Its first 8 atoms and its next 8 are perfect crystal, which the lower and the upper lead continue.", "cell_A": [[5.4771, 0.0, 0.0], [-2.7385, 4.7433, 0.0], [0.0, 0.0, 34.0]], "atoms_A": [["Re", 0.0, 0.0, 8.741], ["Re", -1.369, 2.372, 8.741], ["Re", 2.739, 0.0, 8.741], ["Re", 1.369, 2.372, 8.741], ["Re", -1.369, 3.953, 6.5], ["Re", 0.0, 1.581, 6.5], ["Re", 1.369, 3.953, 6.5], ["Re", 2.739, 1.581, 6.5], ["Ir", 0.005, 0.002, 24.285], ["Ir", 2.743, 0.002, 24.285], ["Ir", 1.374, 2.373, 24.285], ["Ir", -1.365, 2.373, 24.285], ["Ir", 1.374, 3.954, 26.497], ["Ir", -1.365, 3.954, 26.497], ["Ir", 0.005, 1.583, 26.497], ["Ir", 2.743, 1.583, 26.497], ["Re", -1.366, 3.955, 15.462], ["Re", 0.003, 1.583, 15.462], ["Re", 1.372, 3.955, 15.462], ["Re", 2.741, 1.583, 15.462], ["Re", 0.003, 0.003, 13.229], ["Re", -1.366, 2.374, 13.229], ["Re", 2.742, 0.003, 13.229], ["Re", 1.372, 2.374, 13.229], ["Re", -1.367, 3.953, 11.008], ["Re", 0.002, 1.581, 11.008], ["Re", 1.372, 3.953, 11.008], ["Re", 2.741, 1.581, 11.008], ["Ir", -1.366, 2.374, 17.614], ["Ir", 1.373, 2.374, 17.614], ["Ir", 2.742, 0.002, 17.614], ["Ir", 0.004, 0.002, 17.614], ["Ir", 2.743, 1.583, 19.884], ["Ir", 0.005, 1.583, 19.884], ["Ir", -1.365, 3.955, 19.884], ["Ir", 1.374, 3.955, 19.884], ["Ir", 1.373, 0.792, 22.095], ["Ir", 4.111, 0.792, 22.095], ["Ir", 2.742, 3.164, 22.095], ["Ir", 0.003, 3.164, 22.095]]}, "run_times": ["r²SCAN relaxation of a bulk crystal, in our DFT code (2 atoms): 11 s on 16 vCPUs (Intel Xeon).", "r²SCAN relaxation of a bulk crystal, in our DFT code (1 atoms): 6 s on 8 vCPUs (AMD EPYC).", "r²SCAN relaxation of the bulk crystals on their common plane lattice, in our DFT code (2 atoms): 11 s on 16 vCPUs (AMD EPYC).", "search for the stack's forms with the learned potentials PET-MAD-XS and PET-MAD, 2 runs (40 atoms): 142 to 165 s each on 16 vCPUs (AMD EPYC, Intel Xeon).", "r²SCAN relaxation of the stack, in our DFT code, 4 runs (40 atoms): 135 to 704 s each on 16 vCPUs (AMD EPYC, Intel Xeon).", "r²SCAN single point, in our DFT code, 3 runs (20 to 40 atoms): 355 to 979 s each on 16 vCPUs (AMD EPYC, Intel Xeon).", "r²SCAN relaxation of one of the parted halves, in our DFT code, 2 runs (20 atoms): 27 to 47 s each on 16 vCPUs (AMD EPYC).", "PBEsol relaxation of a bulk crystal, in our DFT code (2 atoms): 6 s on 16 vCPUs (AMD EPYC).", "PBEsol relaxation of a bulk crystal, in our DFT code (1 atoms): 5 s on 8 vCPUs (AMD EPYC).", "PBEsol single point, in our DFT code, 3 runs (20 to 40 atoms): 129 to 473 s each on 16 vCPUs (AMD EPYC, Intel Xeon).", "RPBE relaxation of a bulk crystal, in our DFT code (2 atoms): 21 s on 16 vCPUs (Intel Xeon).", "RPBE relaxation of a bulk crystal, in our DFT code (1 atoms): 5 s on 8 vCPUs (AMD EPYC).", "RPBE single point, in our DFT code, 3 runs (20 to 40 atoms): 101 to 809 s each on 16 vCPUs (AMD EPYC, Intel Xeon).", "r²SCAN transmission in our DFT code (80 atoms): 48 s on one H100.", "PBEsol transmission in our DFT code (80 atoms): 32 s on one H100.", "LAK transmission in our DFT code (80 atoms): 42 s on one H100.", "PBEsol+SOC transmission in our DFT code (80 atoms): 130 s on one H100."]}